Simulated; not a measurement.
{"formula": "Mg6RhIn", "space_group": "R-3m", "property": "Bader charges", "method": {"name": "r²SCAN, with Bader's analysis of the density", "program": "our DFT code", "known_error": "In our tests on over 100 crystals, our DFT code's and VASP's mean charges of an element differed by 0.01 e in the median, and by about 0.3 e at most, in perchlorates, where our DFT code's match a calculation with all the electrons."}, "notes": ["Sites are numbered by element in the order of the structure's list, and are given only where an element's atoms differ by 0.05 e or more.", "A Bader charge is not an oxidation state: in a salt it's usually smaller, and in an alloy it also counts how the atoms share the space.", "Our own script averages the atoms' charges, and gives any maximum of the density on a bond between two like atoms of a non-metal or metalloid to those atoms.", "Electrons between the atoms, as in an electride, count as an atom's unless the density has a maximum there."], "values": {"mean_charges_e": {"Mg": 1.39, "Rh": -5.25, "In": -3.08}, "charges_of_unlike_sites_e": {"Mg1": 1.41, "Mg2": 1.28, "Mg3": 1.48}, "mean_basin_volumes_Å3": {"Mg": 7.7, "Rh": 58.3, "In": 50.1}}, "structure": {"cell": {"a": 4.76, "c": 23.669}, "sites": [["Mg", "6c", 0, 0, 0.1161], ["Mg", "6c", 0, 0, 0.2529], ["Mg", "6c", 0, 0, 0.3696], ["Rh", "3a", 0, 0, 0], ["In", "3b", 0, 0, 0.5]], "relaxed_in": "r²SCAN", "starting_structure": "a calculated one from the Alexandria database"}, "ground_state": {"method": "r²SCAN", "program": "our DFT code", "energy_above_hull_meV_per_atom": 64, "magnetic_order": "none"}, "run_times": {"this_property": ["Our DFT code, r²SCAN single point with Bader charges (8 atoms, 784 k-points): 28 s on 4 vCPUs (AMD EPYC)."]}}